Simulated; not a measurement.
{"formula": "Cs2NiF5", "space_group": "P4/mmm", "property": "magnetic ground state among collinear orders", "method": {"name": "r²SCAN+U (U = 2.4 eV on Ni)", "program": "dft", "known_error": "On oxides and halides with a U in our tests, it told rightly whether a magnet has a net moment or is an antiferromagnet in 158 of 184, missed measured ordered moments by 0.3 μB on average, and gave an order to 10 of 11 that really have none. Its competing phases and elements may have used any of our builds. Put on one zero, their energies agreed within 0.13 meV per atom in nine of ten, but about one magnetic run in fifty ended in another state."}, "notes": ["The moments are spins alone, and a site's is that within a sphere whose radius is about 0.4 of its atom's shortest bond.", "In our tests on five chlorides and bromides, the gap in r²SCAN with a U was up to 1.5 eV too narrow. We have tested no fluoride, whose gap may be several eV too narrow."], "caution": "Some of these results are doubtful; see the notes after them.", "values": {"magnetic_order": "antiferromagnetic", "kind_of_order_is_decided_in_this_method": true, "net_moment_μB_per_formula_unit": 0.0, "site_moments_μB": {"Ni": [0.91, -0.91]}, "list_of_orders": [{"order": "the ground state's order (spins opposed in all of the Ni–Ni pairs at 4.14 Å and all at 6.36 Å)", "energy_meV_per_magnetic_atom": -63}, {"order": "spins opposed in all of the Ni–Ni pairs at 4.14 Å and half at 6.36 Å", "energy_meV_per_magnetic_atom": -63}, {"order": "spins opposed in all of the Ni–Ni pairs at 4.14 Å and none at 6.36 Å", "energy_meV_per_magnetic_atom": -63}, {"order": "spins opposed in none of the Ni–Ni pairs at 4.14 Å and all at 6.36 Å", "energy_meV_per_magnetic_atom": 0.0}, {"order": "parallel spins", "energy_meV_per_magnetic_atom": 0}]}, "structure": {"cell": {"a": 6.375, "c": 4.108}, "sites": [["Cs", "2e", 0, 0.5, 0.5], ["Ni", "1a", 0, 0, 0], ["F", "1b", 0, 0, 0.5], ["F", "4j", 0.2015, 0.2015, 0]], "relaxed_in": "r²SCAN+U (U = 2.4 eV on Ni)", "starting_structure": "a calculated one, made by putting other elements into a structure from the Materials Project or the Crystallography Open Database and relaxing it with the learned potential PET-OMat"}, "ground_state": {"method": "r²SCAN+U", "program": "dft", "energy_above_hull_meV_per_atom": 0}, "notes_on_the_results": {"notes": ["By their coarse meshes of k-points, the list's energies can be several meV off.", "Spins are opposed in all of the Ni–Ni pairs at 4.11 Å. The spins form alternating (111) layers, 3.0 Å apart. The pairs that F bridges at over 140° are Ni–F–Ni at 4.11 Å (180°), all opposed.", "This is the lowest state found from seven collinear starts. The list's distances and energies, per Ni, are from rougher runs with fewer k-points, on the structure relaxed from parallel spins. With the two compared states relaxed and with the full k-points, this state lies 65 meV per Ni below parallel spins. The list leaves out further states, from 0.0 up.", "The electrons with a U may settle in several states, and this is the lowest that a search found in this cell. A run that starts from free atoms' orbitals, with high parallel spins, ends instead in another insulating state with moments of 2.2 μB. That lies 45 meV per atom above the lowest state that a search of the orbitals finds, with both on a starting guess that a learned potential had relaxed and DFT hadn't."]}}